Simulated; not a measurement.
{"formula": "SiS2", "space_group": "P2_1/c", "property": "core-level shift in X-ray photoemission", "of": {"line": "Si 2p", "reference": "silicon, in space group 227"}, "method": {"name": "r²SCAN without spin–orbit coupling, with a core electron taken out of one atom in a supercell of 48 atoms, and the valence electrons relaxed (ΔSCF). Our own script subtracts the reference crystal's result", "program": "VASP 6.6.1, with our DFT code and pydefect 0.10.1 for a charged supercell's images", "known_error": "In our tests on 31 lines of mostly covalent crystals with a gap and no oxygen or halogen, it missed the measured shifts by 0.3 eV on average, usually too high, and by about 0.9 in diamond, AlN and ZnS, while in ionic oxides most shifts were about 1 eV too high."}, "notes": ["The hole leaves the supercell charged. The screening part includes a correction of +0.46 eV for its periodic images, with the electrons' permittivity of 3.7 to 4.8 that our DFT code gives in r²SCAN.", "Counted from the valence band's top, as the known error's measurements of such crystals are too, a shift tells as much of that top as of the atom's charge. Counted from the Fermi level, as most spectra are, the line would lie higher by up to that top's real distance from the conduction band. The top is r²SCAN's, whose error differs between kinds of state, so a small shift between two crystals with unlike tops may be the functional's.", "The reference is counted from its valence band's top, so the shift is higher than it would be from its Fermi level, by up to its gap. The reference's hole is corrected for its periodic images, and that is subtracted with it.", "A positive shift is a higher binding energy than the reference's. The initial-state part is from the level's depth in the ground state, and the screening part is positive where the hole is screened less well than in the reference. Satellites, vibrations and surfaces are left out.", "The level's depth is from the crystal's own cell, and the screening part from two runs of the supercell with the same settings, with the hole and without. There the hole's atom is a species of its own, and the others may have softer PAW files.", "The reference was calculated at its measured structure.", "The remaining notes are on the crystal's structure and ground state.", "The gap in r²SCAN+rVV10 is typically 20 to 30% too narrow, by our tests."], "values": {"binding_energy_from_the_valence_band_top_eV": 100.1, "binding_energy_shift_eV": 1.31, "initial_state_part_eV": 0.48, "screening_part_eV": 0.84, "counted_from": "the valence band's top", "reference_counted_from": "the valence band's top"}, "structure": {"cell": {"a": 6.192, "b": 7.814, "c": 5.843, "beta": 103.78}, "sites": [["Si", "4e", 0.1223, 0.1352, 0.1171], ["S", "4e", 0.2286, 0.6065, 0.5115], ["S", "4e", 0.2521, 0.1412, 0.4903]], "relaxed_in": "r²SCAN+rVV10", "starting_structure": "a calculated one from the Materials Project"}, "ground_state": {"method": "r²SCAN+rVV10", "program": "our DFT code", "energy_above_hull_meV_per_atom": 0, "magnetic_order": "none"}, "run_times": {"this_property": ["Our DFT code, r²SCAN DFPT permittivity and Born charges with their ground state, 2 runs: 3 s (2 atoms, 9×9×9 k-mesh, 9×9×9 k-mesh for the density and further k-points of its own for the field's response) and 23 s (12 atoms, 36 k-points, further k-points of its own for the field's response) on 4 vCPUs (AMD EPYC).", "pydefect, image-charge correction, 2 runs: 1 to 2 s each on 4 vCPUs.", "Its runs, timed or not, include those on its reference."]}}